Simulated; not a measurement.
{"formula": "TbTaO4", "space_group": "P2/c", "property": "effective masses", "method": {"name": "r²SCAN without spin–orbit coupling or phonons, as the bare bands' conductivity masses, averaged over each edge's carriers at 300 K", "program": "Our DFT code and BoltzTraP2 26.3.1", "known_error": "We have no test with 4f electrons in the core, and in our tests against HSE06 with spin–orbit coupling, r²SCAN's mean masses were 8% off for the electrons of 12 semiconductors and 13% off for the holes of nine, which were mostly too light."}, "notes": ["A carrier's mass is the harmonic mean over directions.", "The distance to the next band is the least at one k-point, among the states within 0.1 eV of the edge.", "Spin–orbit coupling on its heavy atoms can change the masses markedly.", "Real 4f levels, which are left out, can lie within the gap, and then take the place of a band edge.", "Coordinates of k are in the reciprocal axes of the conventional cell.", "The remaining notes are on the crystal's structure and ground state.", "Tb is calculated as trivalent, with its 4f electrons held in the core, so their moment and levels are left out. Its PAW file is pslibrary's, regenerated with an added f projector that was set by agreement with VASP.", "The gap in r²SCAN is usually too narrow, but the 4f levels that are left out, above all Pr's and Tb's, can really lie inside a wide gap, and make the real one narrower still.", "The ground state's values with spin–orbit coupling are our DFT code's without it, plus the changes that VASP finds in r²SCAN, since our DFT code can't add it with our PAW files that hold 4f electrons in the core."], "structure": {"cell": {"a": 5.13, "b": 5.462, "c": 5.323, "beta": 96.57}, "sites": [["Tb", "2e", 0, 0.2352, 0.25], ["Ta", "2f", 0.5, 0.6945, 0.25], ["O", "4g", 0.252, 0.0838, 0.6008], ["O", "4g", 0.2684, 0.4381, 0.9902]], "relaxed_in": "r²SCAN", "starting_structure": "a calculated one from the Materials Project"}, "values": {"electron_mass_mₑ": 1.8, "electron_masses_by_direction_mₑ": {"at 37° from c": 1.2, "at 37° from the normal to the bc plane": 2.3, "along b": 2.5}, "electron_density_of_states_mass_mₑ": 2.9, "effective_density_of_conduction_states_at_300_K_per_cm3": 1.2e+20, "conduction_bottom_at": "near k = (0.34, 0.5, 0.36)", "distance_to_the_next_conduction_band_eV": 0.13, "hole_mass_mₑ": 2.2, "hole_masses_by_direction_mₑ": {"at 38° from c": 1.3, "along b": 3.1, "at 38° from the normal to the bc plane": 4.0}, "hole_density_of_states_mass_mₑ": 2.3, "effective_density_of_valence_states_at_300_K_per_cm3": 8.6e+19, "valence_top_at": "Γ", "distance_to_the_next_valence_band_eV": 0.11}, "ground_state": {"method": "r²SCAN", "program": "our DFT code", "energy_above_hull_meV_per_atom": 0, "magnetic_order_without_4f_moments": "none"}, "run_times": {"this_property": ["Our DFT code, r²SCAN single point with band energies, 5 runs (12 atoms, 72 k-points): from 5 s (bands at 111 k-points) to 10 s (bands at 320 k-points) on 16 vCPUs (AMD EPYC), summing to 36 s.", "Our DFT code, r²SCAN single point with band energies (12 atoms, 72 k-points, bands at 1 k-point): 5 s on 4 vCPUs (AMD EPYC).", "BoltzTraP2, band interpolation and Boltzmann transport (12 atoms, 6 bands, 625 irreducible k-points): 8 s on 4 vCPUs (Intel Xeon).", "Together these used 10 vCPU-minutes."]}}